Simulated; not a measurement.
{"fragment": "MoHBr3", "formula": "MoHBr3", "face": "Mo(110)", "about": "Part of a network of reactions for the thermal atomic layer deposition of Mo on itself. The slab was cut from the crystal at rev-vdW-DF2's lattice (a = 3.149 Å), and is 6.7 Å thick, with its lowest 50% of atoms held. In rev-vdW-DF2's tests of this slab with Cl, CO and an adatom, a finer k-mesh than the energies' moved an energy of adsorption by up to 0.03 eV (1.5%), a wider cell (where the site was the same) by 0.02 eV (0.8%), and more held layers by 0.02 eV (0.9%), where the percentages are of those energies' mean size. ", "method": "Plane-wave PAW DFT. rev-vdW-DF2 made the structures and vibrations, from starts that learned potentials proposed, and r²SCAN+rVV10, optB88-vdW and RPBE are single points on those structures. optB88-vdW is close kin to rev-vdW-DF2, so their agreement shows little, and RPBE has no dispersion, so it binds large fragments too weakly. A star marks what is adsorbed. Each fragment is alone in its cell on a clean face, where a film that grows is crowded and rough. Energies are electronic, with no zero-point energy unless they say so. The slab is Mo64, with its lowest 32 atoms held, in a cell of 1.12 nm² by 22.5 Å, with a dipole correction. Its k-mesh is 2×2 shifted for structures and 3×3 for energies, which are extrapolated from a Gaussian smearing of 0.2 eV. Each energy had a search for lower electronic states. rev-vdW-DF2's also tested for a magnet, and the other methods have spin only where it found one. Free molecules and solids were relaxed in rev-vdW-DF2 too, in cells and meshes of their own, and each method has one cutoff for them and the slab. Atoms count as bonded within 1.22 times the sum of their covalent radii plus 0.1 Å, and hollows of different stacking aren't told apart. Wavenumbers are with the slab held still, so by the reduced mass the stretch of a bond to one of its atoms is too low, by up to about half where that atom is much the lighter.", "search": "The learned potential PET-MAD relaxed 112 starts, which were made by docking it at random sites. It then tried 64 changes to the lowest. Another learned potential relaxed 144 more starts. DFT relaxed 5 of the proposed structures.", "known_errors": ["Against 9 binding energies of H, O and small molecules on Ru, Rh and Ir, derived from measurements, the mean absolute error was 0.33 eV (29% of the mean size) in rev-vdW-DF2, 0.49 (43%) in r²SCAN+rVV10, 0.33 (29%) in optB88-vdW and 0.29 (25%) in RPBE. In rev-vdW-DF2, all of them were too strong. RPBE's error is mostly that of NH₃ and two alkanes, which it binds too weakly or not at all. In rev-vdW-DF2, 7 differences between them of over 0.2 eV (0.61 on average) were 25% off, and 100% had the right sign. So rev-vdW-DF2 missed our pass mark (0.2 eV and 25%, with differences under 50% off and 85% right in sign). Trends between faces are barely tested. No measured case had a halogen, a precursor or a large ligand, or was on Mo or a compound.", "In all 26 whole reactions that were checked against tabulated enthalpies (of metal halides, carbonyls and RuO₄), all four methods put the way from the gaseous precursor to the film too far uphill, by a mean 1.6 to 1.9 eV a molecule (47% to 57% of the mean size). Their spread doesn't show this error, and how it's shared among the steps is unknown.", "A random 75 early fragments were searched again, about three times as hard and from another seed. In rev-vdW-DF2 that found a state over 0.1 eV lower (3% of a mean formation energy) in 6 of them, by at most 0.8 eV. The larger ones among them had had about 50 to 65 starts on PET-MAD, where later ones have 112."], "first_starts_that_became_something_else_on_PET-MAD": {"MoHBr* + 2 Br*": 37, "MoHBr2* + Br*": 31, "MoH* + 3 Br*": 2, "MoBr2* + Br* + H*": 1}, "formation_energy_eV": {"reaction": "Mo(solid) + 3 HBr(g) → MoHBr3* + H2(g)", "rev-vdW-DF2": -5.84, "r²SCAN+rVV10": -6.42, "optB88-vdW": -5.98, "RPBE": -4.19, "range": "2.23 eV, 40% of their mean size (0.58 eV without RPBE)", "signs": "agree"}, "in_rev-vdW-DF2": {"bonded": "Mo to 3 Mo; Br to 3 Mo (×3); H to 1 Mo", "bonds_to_the_slab_Å": {"Mo1–Mo(s)": [2.48, 2.54, 2.64], "Br2–Mo(s)": [2.72, 2.78, 3.02], "Br3–Mo(s)": [2.71, 2.75, 2.96], "Br4–Mo(s)": [2.73, 2.85, 2.99], "H5–Mo(s)": [1.91]}, "own_bonds_Å": {"Mo1–Br2": 2.76, "Mo1–Br3": 2.95, "Mo1–Br4": 2.67, "Mo1–H5": 1.85}, "bader_charge_e": -1.45, "bader_charges_e": {"Mo1": 0.49, "Br2": -0.52, "Br3": -0.52, "Br4": -0.52, "H5": -0.38}, "work_function_eV": {"clean": 4.84, "with_it": 4.34}, "d_band_centre_of_the_bonded_atoms_when_clean_eV": -0.21, "largest_move_of_a_slab_atom_Å": 0.09, "wavenumbers_cm-1": "45 61 66 77 88 101 115 121 130 137 184 212 458 1063 1375", "poses_and_their_eV_above_it_on_the_structures_mesh": [["Mo to 3 Mo; Br to 3 Mo (×3); H to 1 Mo", 0.0], ["Mo to 4 Mo; Br to 3 Mo (×3); H to 2 Mo", 0.14]], "structure_Å": "Mo1 0.00 0.00 1.96; Br2 2.74 0.10 2.30; Br3 0.67 -2.86 2.27; Br4 -2.64 -0.09 2.36; H5 -0.19 1.84 1.92; Mo(s) -1.52 -1.03 0.06; Mo(s) 0.27 1.60 0.08; Mo(s) 1.19 -1.06 -0.02; Mo(s) 2.98 1.60 0.04; Mo(s) 3.96 -1.03 0.07; Mo(s) -0.69 -3.58 0.03; Mo(s) 2.13 -3.63 0.06; Mo(s) -2.53 1.59 0.05; Mo(s) -4.30 -0.98 0.03"}, "doubts": ["Some of these results are doubtful; see the notes after them."], "notes_on_the_results": {"doubts": ["In DFT 3 of its 5 starts didn't stay whole, and the lowest of those became MoHBr* + 2 Br*, so this minimum may be a high and short-lived one, whose energy is no guide to how strongly the face binds it."]}, "run_times": ["a search for a fragment's poses with the learned potential PET-MAD (69 atoms): 613 s on 16 vCPUs (Intel Xeon).", "relaxations with a learned potential, and not DFT (69 atoms): 22 s on one shared H100.", "rev-vdW-DF2 relaxation of a slab, 6 runs (64 to 69 atoms): 29 to 463 s each on 16 vCPUs (AMD EPYC, Intel Xeon).", "rev-vdW-DF2 single point on a slab, with a search for lower electronic states, 3 runs (64 to 69 atoms): 19 to 514 s each on 16 vCPUs (AMD EPYC, Intel Xeon).", "r²SCAN+rVV10 single point on a slab, with a search for lower electronic states, 2 runs (64 to 69 atoms): 123 to 297 s each on 16 vCPUs (AMD EPYC, Intel Xeon).", "optB88-vdW single point on a slab, with a search for lower electronic states, 2 runs (64 to 69 atoms): 37 to 54 s each on 16 vCPUs (AMD EPYC).", "RPBE single point on a slab, with a search for lower electronic states, 2 runs (64 to 69 atoms): 32 to 61 s each on 16 vCPUs (AMD EPYC, Intel Xeon).", "rev-vdW-DF2 force constants of an adsorbate by finite differences in the DFT code (69 atoms): 323 s on 16 vCPUs (AMD EPYC)."]}